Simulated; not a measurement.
{"formula": "Ti2Pd2Cu2InGa", "space_group": "P-4m2", "property": "Bader charges", "method": {"name": "r²SCAN, with Bader's analysis of the density", "program": "our DFT code", "known_error": "In our tests on over 100 crystals, our DFT code's and VASP's mean charges of an element differed by 0.01 e in the median, and by about 0.3 e at most, in perchlorates, where our DFT code's match a calculation with all the electrons."}, "notes": ["A Bader charge is not an oxidation state: in a salt it's usually smaller, and in an alloy it also counts how the atoms share the space.", "Our own script averages the atoms' charges, and gives any maximum of the density on a bond between two like atoms of a non-metal or metalloid to those atoms.", "Electrons between the atoms, as in an electride, count as an atom's unless the density has a maximum there."], "values": {"mean_charges_e": {"Ti": 1.42, "Pd": -1.14, "Cu": -0.43, "In": 0.13, "Ga": 0.15}, "mean_basin_volumes_Å3": {"Ti": 10.3, "Pd": 19.3, "Cu": 14.4, "In": 17.5, "Ga": 13.9}}, "structure": {"cell": {"a": 4.344, "c": 6.33}, "sites": [["Ti", "1a", 0, 0, 0], ["Ti", "1c", 0.5, 0.5, 0.5], ["Pd", "2g", 0, 0.5, 0.2667], ["Cu", "2g", 0, 0.5, 0.7336], ["In", "1b", 0.5, 0.5, 0], ["Ga", "1d", 0, 0, 0.5]], "relaxed_in": "r²SCAN", "starting_structure": "a calculated one from the Open Quantum Materials Database"}, "ground_state": {"method": "r²SCAN", "program": "our DFT code", "energy_above_hull_meV_per_atom": 27, "magnetic_order": "none"}, "run_times": {"this_property": ["Our DFT code, r²SCAN single point with Bader charges (8 atoms, 720 k-points): 43 s on 4 vCPUs (AMD EPYC)."]}}